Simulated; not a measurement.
{"formula": "CaTiO3", "space_group": "Pnma", "property": "refractive index and optical absorption", "method": {"name": "r²SCAN by independent particles, moved to HSE06's gap, without excitons, local fields, phonons or spin–orbit coupling", "program": "dft", "known_error": "In our tests on 54 crystals with direct gaps over 1.2 eV, it missed the refractive index measured below the gap by 3% on average, while Abbe numbers were about a quarter too high, and absorption near the edge was often only half the measured."}, "notes": ["The onsets share the error of HSE06's gap. In our tests on 25 oxides of early transition metals to which it gave 2 to 4 eV, HSE06 missed the measured gap, mostly an edge of absorption, by 0.4 eV on average, and was usually too wide.", "The remaining notes are on the crystal's structure and ground state.", "The gap in r²SCAN is typically 20 to 30% too narrow, by our tests."], "structure": {"cell": {"a": 5.451, "b": 7.624, "c": 5.362}, "sites": [["Ca", "4c", 0.0419, 0.25, 0.4912], ["Ti", "4a", 0, 0, 0], ["O", "4c", 0.481, 0.25, 0.5768], ["O", "8d", 0.21, 0.5403, 0.7094]], "relaxed_in": "r²SCAN", "starting_structure": "a measured one from the Crystallography Open Database"}, "values": {"refractive_index_at_long_wavelengths": 2.23, "electronic_permittivity": 4.98, "refractive_index_at_589_nm": 2.32, "birefringence_at_long_wavelengths": 0.004, "birefringence_at_589_nm": 0.006, "abbe_number": 19, "onset_of_direct_absorption_at_1_per_μm_eV": 3.97, "onset_above_band_gap_eV": 0.05, "onset_of_direct_absorption_at_10_per_μm_eV": 4.21, "direct_absorption_at_589_nm_per_μm": 0, "efficiency_of_an_ideal_solar_cell_0.5_μm_thick_by_direct_absorption_percent": 0.0}, "measured": ["The measured electronic permittivity is 5.7, from 6 to 300 K, by infrared reflectivity, on a polydomain single crystal (Železný et al., Physical Review B, 2002).", "Measured: electronic permittivity 6 (square of refractive index).", "Measured: electronic permittivity 6 (from n squared).", "Measured: refractive index 2.34 (perovskite, natural mineral).", "Measured: refractive index 2.35 (at 589 nm).", "Measured: size of the birefringence 0.017 (perovskite, at 589 nm).", "Measured: size of the birefringence 0.002 (perovskite, orthorhombic, single crystal, at 589 nm)."], "ground_state": {"method": "r²SCAN", "program": "dft", "energy_above_hull_meV_per_atom": 0, "magnetic_order": "none"}, "notes_on_the_results": {"notes": ["Every transition is moved up by 1.10 eV, which makes the least direct gap 3.92 eV, as in HSE06. That is also its band gap.", "The transition across r²SCAN's least direct gap, at Γ, is weak: its Kane energy 2|p|²/m is 0.55 eV, as a mean over polarisations (0.53 along a, 0.34 along b and 0.78 along c). Several states lie at each end, and the Kane energy is summed over those at one end. The first transition at that point whose mean Kane energy is 1 eV or more lies 0.09 eV higher.", "The polarisations' onsets lie close together: their spread, from where one reaches 1 per μm to where all do, is 0.01 eV.", "Up to 11 eV, the mean ε₂, smoothed, has peaks of 9.2 at 5.8 eV, 4.0 at 7.2 eV and 5.4 at 9.5 eV."]}, "run_times": {"this_property": ["HSE06 single point with band energies (20 atoms, 54 k-points, bands at 3 k-points): 2.8 min on 16 vCPUs (Intel Xeon).", "r²SCAN single point with independent-particle optics, 2 runs (20 atoms, 72 k-points): 15 s (1 k-point for the optics, 70 empty bands) and 5.8 min (93 empty bands) on 4 vCPUs (AMD EPYC).", "Together these used 68 vCPU-minutes."]}}